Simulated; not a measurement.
{"formula": "Na2SiO2(OH)2·5H2O", "space_group": "P2_1", "property": "refractive index and optical absorption", "method": {"name": "r²SCAN+rVV10 by independent particles, moved to HSE06's gap, without excitons, local fields, phonons or spin–orbit coupling", "program": "dft", "known_error": "In our tests on 54 crystals with direct gaps over 1.2 eV, it missed the refractive index measured below the gap by 3% on average, while Abbe numbers were about a quarter too high, and absorption near the edge was often only half the measured."}, "notes": ["Local fields would lower the index and the absorption most for light polarised perpendicular to its layers. In our tests on four layered semiconductors, that index less the one within the layers was 0.2 to 0.6 too high, so a large birefringence may be half the real one, and a small one many times too small or of the wrong sign.", "The onsets share the error of HSE06's gap. In our tests on 19 crystals other than halides to which it gave over 6 eV, HSE06 missed the measured gap, mostly an edge of absorption, by 0.65 eV on average, and was usually too narrow.", "The remaining notes are on the crystal's structure and ground state.", "The gap in r²SCAN+rVV10 is typically 20 to 30% too narrow, by our tests."], "values": {"refractive_index_at_long_wavelengths": 1.49, "electronic_permittivity": 2.21, "refractive_index_at_589_nm": 1.49, "birefringence_at_long_wavelengths": 0.006, "birefringence_at_589_nm": 0.006, "abbe_number": 79, "onset_of_direct_absorption_at_1_per_μm_eV": 7.29, "onset_above_band_gap_eV": 0.64, "onset_of_direct_absorption_at_10_per_μm_eV": 8.16, "direct_absorption_at_589_nm_per_μm": 0, "efficiency_of_an_ideal_solar_cell_0.5_μm_thick_by_direct_absorption_percent": 0.0}, "measured": ["Measured on Na2SiO3(H2O)6 (β): refractive index 1.485 (at 589 nm, greatest principal value).", "Measured on Na2SiO3(H2O)6 (phase not stated): refractive index 1.473 (at 589 nm, middle principal value).", "Measured on Na2SiO3(H2O)6 (α): refractive index 1.488 (at 589 nm, least principal value)."], "structure": {"cell": {"a": 6.234, "b": 5.846, "c": 11.189, "beta": 101.89}, "sites": [["Na", "2a", 0.0754, 0, 0.1348], ["Na", "2a", 0.431, 0.0289, 0.3842], ["H", "2a", 0.0272, 0.2352, 0.6867], ["H", "2a", 0.0311, 0.4798, 0.6267], ["H", "2a", 0.0962, 0.4131, 0.2721], ["H", "2a", 0.1563, 0.7348, 0.498], ["H", "2a", 0.1876, 0.7992, 0.6366], ["H", "2a", 0.2912, 0.2797, 0.0075], ["H", "2a", 0.3038, 0.414, 0.2076], ["H", "2a", 0.3168, 0.6562, 0.9935], ["H", "2a", 0.3381, 0.1132, 0.6334], ["H", "2a", 0.4297, 0.5452, 0.3758], ["H", "2a", 0.4292, 0.5284, 0.8456], ["H", "2a", 0.462, 0.7873, 0.1605], ["Si", "2a", 0.2913, 0.9841, 0.8729], ["O", "2a", 0.067, 0.8708, 0.343], ["O", "2a", 0.166, 0.0088, 0.7329], ["O", "2a", 0.1856, 0.1815, 0.9531], ["O", "2a", 0.2011, 0.6707, 0.5801], ["O", "2a", 0.2285, 0.7265, 0.9163], ["O", "2a", 0.2438, 0.3479, 0.2755], ["O", "2a", 0.4486, 0.1426, 0.5841], ["O", "2a", 0.4543, 0.9496, 0.1835], ["O", "2a", 0.4457, 0.5133, 0.1023]], "relaxed_in": "r²SCAN+rVV10", "starting_structure": "a measured one from the Crystallography Open Database"}, "ground_state": {"method": "r²SCAN+rVV10", "program": "dft", "energy_above_hull_meV_per_atom": 0, "magnetic_order": "none"}, "notes_on_the_results": {"notes": ["Every transition is moved up by 1.24 eV, which makes the least direct gap 6.77 eV, as in HSE06. The band gap in HSE06 is 6.64 eV, and without phonons nothing is absorbed between the two.", "The transition across r²SCAN+rVV10's least direct gap, at Γ, is forbidden or nearly so: its Kane energy 2|p|²/m is under 0.01 eV. The first transition at that point whose mean Kane energy is 1 eV or more lies 0.56 eV higher.", "Direct absorption that is under 1 per μm, but can still matter in a thick piece, begins at the least direct gap of 6.77 eV.", "Some polarisation reaches 1 per μm at 7.18 eV, and at 7.53 eV all of them do, a spread of 0.34 eV. The first polarisation lies along b and the last at 28° from a, 90° apart.", "Up to 14 eV, the mean ε₂, smoothed, has peaks of 1.8 at 11.5 eV and 1.8 at 12.5 eV.", "The remaining notes are on the crystal's structure and ground state.", "Its volume ends 6% smaller than in the measured structure from which it began. The calculation leaves out thermal and zero-point expansion."]}, "run_times": {"this_property": ["HSE06 single point with band energies (48 atoms, 12 k-points, bands at 6 k-points): 33 s on 16 vCPUs (AMD EPYC).", "r²SCAN+rVV10 single point with independent-particle optics, 2 runs (48 atoms, 48 k-points): 30 s (1 k-point for the optics, 78 empty bands) and 3.6 min (111 empty bands) on 16 vCPUs (AMD EPYC).", "Together these used 74 vCPU-minutes."]}}